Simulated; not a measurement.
{"formula": "Y5RuGe2", "space_group": "Pnma", "property": "Mössbauer parameters", "of": {"nucleus": "99Ru"}, "method": {"name": "r²SCAN", "program": "dft", "known_error": "In our tests its isomer shifts missed 11 measured ones by 0.06 mm/s on average, of a range of 1.9."}, "notes": ["The parameters are for atoms at rest. Velocities are for the γ ray of 89.4 keV. The coupling is eQVzz, for the excited level's tabulated quadrupole moment Q of +231 mb (Stone, IAEA, INDC(NDS)-0833, 2021).", "The isomer shift is against Ru metal, from the density at the nucleus by a straight line that is fitted to the measured shifts of 11 sites. Four of those are complex ions, which we calculated in salts of our own choice. We haven't compared this nucleus's calculated couplings with measured ones."], "values": {"sites": {"Ru": {"isomer_shift_mm_per_s": 0.36, "quadrupole_coupling_mm_per_s": 1.03, "Vzz_1e21_V_per_m2": 13.3, "asymmetry": 0.25, "Vzz_axis": "along b"}}}, "structure": {"cell": {"a": 11.886, "b": 8.71, "c": 7.638}, "sites": [["Y", "4c", 0.0017, 0.25, 0.0293], ["Y", "4c", 0.2025, 0.25, 0.6448], ["Y", "4c", 0.2843, 0.25, 0.1638], ["Y", "8d", 0.0742, 0.5262, 0.3193], ["Ru", "4c", 0.0098, 0.25, 0.4371], ["Ge", "8d", 0.1695, 0.003, 0.9366]], "relaxed_in": "r²SCAN", "starting_structure": "a guess, made by putting other elements into another crystal's structure, and relaxing or resizing it with learned potentials"}, "ground_state": {"method": "r²SCAN", "program": "dft", "energy_above_hull_meV_per_atom": 0, "magnetic_order": "none"}, "notes_on_the_results": {"notes": ["By Löwdin's projections, Ru's d orbitals hold 7.62 electrons, and dxy + dx²−y² − (dxz + dyz)/2 − dz² is 0.00, with z along the axis of Vzz. These counts move charge from anions to cations, so they compare only between sites with like neighbours, and to about 0.03 electron. A positive imbalance makes Vzz more positive, but uneven p orbitals, which aren't counted, often outweigh it."]}, "run_times": {"this_property": ["r²SCAN single point with electric field gradients, 2 runs (32 atoms): 31 s (72 k-points) and 63 s (144 k-points) on 16 vCPUs (Intel Xeon).", "r²SCAN single point (32 atoms, 120 k-points): 94 s on 16 vCPUs (Intel Xeon).", "Together these used 50 vCPU-minutes."]}}